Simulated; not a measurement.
{"formula": "MgSe", "space_group": "F-43m", "property": "surface energy and band edges", "of": {"face": "(3 3 1)", "terminations": ["Se, with Mg at 0.34 Å beneath it as cut", "Mg, with Se at 0.34 Å beneath it as cut"]}, "method": {"name": "r²SCAN+rVV10 on a slab", "program": "dft"}, "notes": ["The cut breaks 7.8 Mg–Se (2.57 Å) bonds per nm², for the two new faces together.", "The slab's two sides differ, so its energy and stress are their means, and any pair of numbers is in the order of the terminations.", "The slab is bare and stoichiometric. A learned potential (PET-OMat) chose its cut.", "The remaining notes are on the crystal's structure and ground state.", "The gap in r²SCAN+rVV10 is typically 20 to 30% too narrow, by our tests."], "caution": "Some of these results are doubtful; see the notes after them.", "values": {"mean_surface_energy_J_per_m2": null, "ionisation_energy_eV": null, "electron_affinity_eV": null}, "structure": {"cell": {"a": 5.928}, "sites": [["Mg", "4a", 0, 0, 0], ["Se", "4c", 0.25, 0.25, 0.25]], "relaxed_in": "r²SCAN+rVV10", "starting_structure": "a calculated one from the Open Quantum Materials Database", "slab": {"atoms": 30, "thickness_A": 20.4, "surface_cell": {"a": 4.19, "b": 9.37, "gamma": 77.1}}}, "ground_state": {"method": "r²SCAN+rVV10", "program": "dft", "energy_above_hull_meV_per_atom": 24, "magnetic_order": "none"}, "notes_on_the_results": {"notes": ["As cut, the slab has an electric field inside, from a polar cut or from charge that passes between its sides, and it wasn't relaxed. Another termination of this face needn't have one. Such a field tilts a slab's levels, and makes its energy depend on its thickness. So its figures are unreliable, and none is given as a value.", "The remaining notes are on the crystal's structure and ground state.", "The crystal lies 24 meV per atom above another structure of this formula, a measured one (COD 9008673) in space group Fm-3m."], "on_the_method": {"known_error": "None applies, since it gives no value."}}, "run_times": {"this_property": ["The learned potential PET-OMat, first guess at the structure, which DFT may not use (2 atoms): 14 s on 4 vCPUs (Intel Xeon).", "The learned potential PET-OMat, screening and relaxations of candidate slabs, 4 runs (at most 128 atoms): from 33 s to 98 s (both of those: 1 face) on 16 vCPUs (AMD EPYC), summing to 4.2 min.", "r²SCAN+rVV10 relaxation in a fixed cell (14 atoms, 12 k-points, cell with vacuum, 4 steps): 23 s on 4 vCPUs (AMD EPYC).", "r²SCAN+rVV10 relaxation in a fixed cell, 5 runs (cell with vacuum): from 9 s (20 atoms, 9 k-points, 3 steps) to 59 s (72 atoms, 4 k-points, 4 steps) on 16 vCPUs, summing to 2.2 min.", "r²SCAN+rVV10 single point, 9 runs: from 4 s (2 atoms, 240 k-points) to 38 s (20 atoms, 20 k-points, cell with vacuum) on 4 vCPUs (AMD EPYC), summing to 2.4 min.", "r²SCAN+rVV10 single point, 11 runs: from 14 s (2 atoms, 3,744 k-points) to 3.0 min (72 atoms, 42 k-points, cell with vacuum) on 16 vCPUs (AMD EPYC), summing to 10 min.", "r²SCAN+rVV10 single point with band energies, 3 runs (cell with vacuum): from 23 s (20 atoms, 20 k-points, bands at 33 k-points) to 2.7 min (72 atoms, 6 k-points, bands at 17 k-points) on 16 vCPUs (AMD EPYC), summing to 3.7 min.", "r²SCAN+rVV10 single point with band energies (2 atoms, 5×5×5 k-mesh, bands at 1 k-point): 3 s on 4 vCPUs (AMD EPYC).", "HSE06 single point with band energies (2 atoms, 5×5×5 k-mesh, bands at 2 k-points): 8 s on 16 vCPUs (Intel Xeon).", "HSE06 single point, 2 runs (9 k-points, cell with vacuum): 62 s (14 atoms) and 3.4 min (20 atoms) on 16 vCPUs (AMD EPYC).", "HSE06 single point (52 atoms, 4 k-points, cell with vacuum): 26 min on 32 vCPUs (AMD EPYC).", "Together these used 21 vCPU-hours.", "These runs were for 5 cuts of its faces together."]}}